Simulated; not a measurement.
{"material": "amorphous SiO₂/largely crystalline HfO₂ with an oxide layer of 75% Zr and 25% Sn", "family": "dipole layers between amorphous silica and largely crystalline hafnia", "design": {"dopant": "Zr", "codopant": "Sn", "share": 25}, "added_cations_1e14_per_cm2": {"Sn": 1.81, "Zr": 5.44}, "method": "Learned potentials made this structure. NEP89 quenched the two films, and PET-MAD relaxed them, and then, with every mass set to 25 u, melted the middle of the stack at 5000 K, held it at 3200 K for 4.5 ps, cooled it to 1400 K in 9 ps and then to 100 K, and relaxed it. r²SCAN at 500 eV (PAW, Γ point, dipole correction) then relaxed it for up to 12 steps, towards 0.12 eV/Å. Atoms tagged 0 stayed where the potentials put them, and those tagged 2 moved as one body. The undoped stacks' and crystalline oxides' values were calculated beforehand in the DFT code, with the same PAW files. A threshold shift is the vacuum step of a blank, which is the same stack with a layer of HfO₂, less this stack's.", "check_against_measurements": "This method missed its check: for six elements, differences between mean shifts were 0.32 V off, where 0.25 was allowed and predicting no change gives 0.44. That supports a large change's direction, and not its size. The other quantities are unchecked. No measured shift was compared for Sn. No measured shift was compared for Zr.", "limits": "There is no silicon channel, gate metal or fixed charge, and the layer was put at the interface by hand. The potentials have no explicit long-range electrostatics. PET-MAD's energies favour large dipoles more than r²SCAN's do, so it probably exaggerates differences between layers. The slab's free faces can set its gap. The melt's height is fixed by an assumed volume for each oxide, which the added thickness mostly repeats.", "note": "This is one small glass. Its step scatters from glass to glass by 0.6 to 1.2 V, depending on the layer, so only the mean of many is a prediction. A state's shares are as the DFT code divides it among the atoms, and another division would give other shares.", "zero_of_the_shifts": "The blank only adds HfO₂ to HfO₂, which should shift nothing, yet its vacuum step lies 0.26 ± 0.05 V from that of the stack with no layer, for an unknown cause. So the zero of these shifts is unsure by about that much, and those from the blank were mostly more negative than the measured ones. This layer's mean shift is negative from the blank and positive from the stack with no layer, so the calculation doesn't show which way it moves a threshold.", "threshold_shift_of_all_cells_V": {"mean": -0.15, "standard_error": 0.069, "cells": 124, "mean_from_the_stack_with_no_layer": 0.107}, "r2SCAN": {"vacuum_step_hafnia_less_silica_eV": -2.261, "slab_gap_eV": 3.772, "highest_filled_state_shares": {"Si": 0.01, "O": 0.96, "Hf": 0.01, "Zr": 0.01, "Sn": 0.01}, "lowest_empty_state_shares": {"Si": 0.04, "O": 0.55, "Hf": 0.08, "Zr": 0.04, "Sn": 0.29}, "threshold_shift_V": 0.477, "largest_force_left_eV_per_angstrom": 0.1, "dopants": {"Sn": {"effective_coordination_number": 4.54, "oxygen_bond_angstrom": 2.009, "share_of_its_oxygens_on_Si": 0.5, "share_of_its_oxygens_on_Hf": 0.5}, "Zr": {"effective_coordination_number": 4.79, "oxygen_bond_angstrom": 2.062, "share_of_its_oxygens_on_Si": 0.4, "share_of_its_oxygens_on_Hf": 0.48}}, "Si_O_Si_bridges": 41, "oxygens_on_one_Si": 14, "O_O_bonds": 0}, "structure_from_the_learned_potentials": {"cell_angstrom": [10.5, 10.5, 30.0], "elements": "Si Si Si O O Si O Si O O O O O Si O Si O Si O O O Si O O Si O O O O O Si Si Si O Si Si O Si O O O O Si O Si O O O O O Si Si O O O Si Si O O O Si O O Si O O O O O O O O O O Hf O Hf Hf Hf O O Hf O O O O O O Hf Hf O Hf Hf O O Hf Hf O O Hf Hf Hf O O O Hf O Hf O Hf Hf O O O O O Hf O O Hf O O O O O O O O O O Hf O O O O O Hf O O Hf O O O Hf O Zr O Zr O O Zr O O O O O O Zr O O Sn O O O Sn O Zr Zr", "tags": "011111111000010101011101111100100011001111100111110000000001000010010111211122221121122112212122121221212111221211121122111121211211222121222221111111111111111111111111", "positions_angstrom": [[6.223, 4.49, 6.858], [5.7, 4.524, 9.767], [9.626, 3.918, 11.77], [0.37, 3.228, 12.525], [7.736, 8.449, 19.918], [2.673, 4.677, 10.438], [4.097, 4.956, 9.648], [8.89, 7.228, 16.506], [3.028, 3.366, 11.332], [4.187, 0.811, 6.208], [7.568, 8.087, 6.309], [6.368, 3.982, 8.386], [7.666, 4.291, 6.11], [7.707, 8.119, 13.686], [9.73, 7.758, 7.79], [5.971, 1.783, 11.375], [4.166, 2.169, 8.402], [9.919, 10.125, 12.903], [9.373, 4.705, 8.045], [8.232, 3.634, 12.543], [2.592, 1.537, 13.181], [2.496, 10.43, 12.951], [4.89, 8.663, 6.663], [3.708, 9.779, 13.733], [0.802, 6.284, 12.066], [6.532, 5.859, 10.222], [7.158, 6.922, 12.704], [9.521, 3.325, 10.253], [3.679, 10.112, 8.501], [10.27, 10.38, 7.518], [7.198, 10.175, 9.819], [9.988, 9.17, 8.532], [6.169, 7.696, 7.118], [6.127, 0.39, 8.683], [6.154, 7.467, 10.354], [5.541, 6.444, 12.842], [9.416, 6.224, 5.761], [9.2, 7.764, 6.256], [9.996, 5.492, 11.5], [4.968, 7.278, 11.531], [7.983, 7.258, 15.087], [0.718, 7.788, 11.487], [1.028, 9.196, 10.797], [8.571, 9.499, 9.209], [10.389, 3.931, 9.057], [6.692, 8.956, 10.809], [7.292, 0.917, 10.931], [5.938, 3.269, 10.751], [1.319, 4.648, 9.522], [10.275, 10.148, 11.312], [9.216, 4.729, 6.414], [3.746, 9.859, 6.881], [6.428, 7.874, 8.742], [5.076, 3.48, 6.253], [2.205, 9.547, 6.34], [0.645, 10.102, 6.185], [0.906, 2.618, 6.515], [0.977, 9.071, 9.152], [0.717, 1.18, 5.713], [5.317, 6.796, 14.433], [3.995, 2.358, 6.781], [5.842, 6.102, 6.82], [2.51, 2.918, 6.389], [4.596, 0.791, 9.164], [4.664, 0.969, 10.757], [0.59, 2.769, 8.135], [10.373, 3.712, 5.838], [2.366, 9.87, 11.418], [10.183, 8.895, 5.49], [9.137, 8.768, 13.267], [5.619, 1.961, 12.966], [0.672, 6.198, 13.653], [9.835, 4.735, 22.688], [8.132, 0.646, 20.782], [8.223, 4.744, 19.023], [1.561, 4.42, 17.054], [1.086, 0.6, 22.981], [6.335, 8.509, 24.078], [2.831, 3.262, 24.08], [6.335, 9.983, 22.689], [4.929, 3.189, 19.97], [9.692, 2.046, 20.323], [6.334, 2.01, 22.496], [1.111, 1.279, 20.728], [6.682, 0.919, 18.478], [4.583, 1.966, 24.453], [1.085, 1.971, 24.453], [4.593, 0.837, 20.876], [6.366, 1.823, 20.325], [9.835, 3.264, 24.081], [2.836, 9.985, 22.695], [9.678, 7.432, 20.405], [6.332, 3.261, 24.08], [10.118, 9.119, 19.486], [1.085, 7.219, 24.454], [9.838, 8.513, 24.082], [3.58, 7.851, 16.996], [2.835, 2.013, 22.495], [2.106, 9.287, 20.29], [4.584, 0.599, 22.98], [4.582, 5.847, 22.974], [8.341, 9.972, 18.705], [6.338, 7.259, 22.491], [4.45, 6.024, 20.897], [8.081, 1.966, 24.452], [2.978, 7.572, 20.4], [2.623, 1.452, 18.494], [3.076, 2.142, 20.34], [8.086, 7.216, 24.447], [1.084, 5.852, 22.978], [6.239, 7.178, 20.383], [1.081, 4.413, 24.507], [4.509, 3.577, 17.42], [10.193, 3.757, 19.39], [2.276, 5.783, 11.569], [4.583, 4.407, 24.502], [1.077, 5.151, 18.891], [1.073, 6.4, 20.731], [9.841, 2.015, 22.497], [2.836, 8.511, 24.08], [6.33, 5.51, 19.277], [4.937, 6.228, 17.238], [0.941, 10.247, 13.605], [6.946, 1.229, 15.46], [8.083, 4.408, 24.503], [8.156, 6.079, 20.886], [9.837, 9.985, 22.694], [9.783, 6.206, 18.848], [7.907, 3.2, 20.402], [6.334, 4.732, 22.688], [4.408, 4.941, 18.9], [2.799, 6.455, 18.664], [4.586, 7.214, 24.447], [2.834, 7.262, 22.494], [9.845, 7.265, 22.494], [2.56, 4.026, 19.707], [8.084, 5.847, 22.976], [4.734, 8.215, 19.602], [2.832, 4.735, 22.692], [8.084, 0.597, 22.981], [4.587, 9.656, 24.505], [8.083, 9.657, 24.506], [1.087, 9.661, 24.51], [6.136, 2.359, 16.904], [4.9, 9.168, 16.335], [5.274, 10.354, 14.859], [9.643, 3.157, 15.018], [3.834, 3.283, 13.084], [4.361, 1.61, 15.789], [8.676, 8.702, 17.182], [2.749, 2.532, 16.636], [1.312, 1.462, 15.957], [6.563, 3.906, 15.318], [7.87, 6.085, 17.18], [9.803, 0.917, 18.639], [4.987, 4.914, 12.803], [2.696, 6.914, 15.605], [7.954, 2.65, 14.247], [7.532, 3.443, 17.752], [2.102, 9.084, 17.553], [1.331, 5.562, 15.356], [2.392, 3.756, 14.641], [10.355, 6.638, 16.284], [6.69, 9.324, 13.909], [6.315, 5.825, 15.864], [9.297, 0.997, 13.517], [1.262, 10.278, 18.811], [0.636, 2.058, 14.141]]}, "structure_after_r2SCAN": {"cell_angstrom": [10.5, 10.5, 30.0], "elements": "Si Si Si O O Si O Si O O O O O Si O Si O Si O O O Si O O Si O O O O O Si Si Si O Si Si O Si O O O O Si O Si O O O O O Si Si O O O Si Si O O O Si O O Si O O O O O O O O O O Hf O Hf Hf Hf O O Hf O O O O O O Hf Hf O Hf Hf O O Hf Hf O O Hf Hf Hf O O O Hf O Hf O Hf Hf O O O O O Hf O O Hf O O O O O O O O O O Hf O O O O O Hf O O Hf O O O Hf O Zr O Zr O O Zr O O O O O O Zr O O Sn O O O Sn O Zr Zr", "tags": "011111111000010101011101111100100011001111100111110000000001000010010111211122221121122112212122121221212111221211121122111121211211222121222221111111111111111111111111", "positions_angstrom": [[6.223, 4.49, 6.858], [5.719, 4.549, 9.762], [9.685, 4.118, 11.811], [0.385, 3.437, 12.654], [7.87, 8.872, 19.877], [2.696, 4.759, 10.404], [4.126, 4.978, 9.607], [8.998, 7.517, 16.452], [3.044, 3.534, 11.417], [4.187, 0.811, 6.208], [7.568, 8.087, 6.309], [6.368, 3.982, 8.386], [7.666, 4.291, 6.11], [7.714, 8.282, 13.615], [9.73, 7.758, 7.79], [5.994, 1.81, 11.351], [4.166, 2.169, 8.402], [9.911, 10.263, 12.808], [9.373, 4.705, 8.045], [8.265, 3.897, 12.55], [2.548, 1.725, 13.221], [2.486, 10.626, 12.934], [4.89, 8.663, 6.663], [3.7, 9.988, 13.729], [0.918, 6.463, 12.031], [6.562, 5.876, 10.23], [7.212, 7.021, 12.696], [9.581, 3.422, 10.335], [3.679, 10.112, 8.501], [10.27, 10.38, 7.518], [7.207, 10.19, 9.807], [9.988, 9.17, 8.532], [6.169, 7.696, 7.118], [6.127, 0.39, 8.683], [6.173, 7.485, 10.337], [5.604, 6.521, 12.831], [9.416, 6.224, 5.761], [9.2, 7.764, 6.256], [10.09, 5.674, 11.518], [4.997, 7.311, 11.516], [8.011, 7.504, 15.068], [0.788, 7.997, 11.571], [1.062, 9.348, 10.769], [8.571, 9.499, 9.209], [10.389, 3.931, 9.057], [6.703, 8.977, 10.801], [7.312, 0.945, 10.906], [5.953, 3.304, 10.767], [1.332, 4.645, 9.512], [10.289, 10.305, 11.231], [9.216, 4.729, 6.414], [3.746, 9.859, 6.881], [6.428, 7.874, 8.742], [5.076, 3.48, 6.253], [2.205, 9.547, 6.34], [0.645, 10.102, 6.185], [0.906, 2.618, 6.515], [0.977, 9.071, 9.152], [0.717, 1.18, 5.713], [5.369, 6.913, 14.408], [3.995, 2.358, 6.781], [5.842, 6.102, 6.82], [2.51, 2.918, 6.389], [4.596, 0.791, 9.164], [4.676, 1.008, 10.759], [0.59, 2.769, 8.135], [10.373, 3.712, 5.838], [2.367, 10.094, 11.388], [10.183, 8.895, 5.49], [9.145, 8.907, 13.183], [5.711, 1.985, 12.967], [0.902, 6.354, 13.618], [9.996, 5.179, 22.633], [8.283, 1.066, 20.733], [8.335, 5.118, 19.022], [1.651, 4.778, 17.014], [1.248, 1.044, 22.926], [6.496, 8.953, 24.023], [2.992, 3.706, 24.026], [6.496, 10.427, 22.634], [5.064, 3.624, 20.013], [9.851, 2.424, 20.27], [6.496, 2.454, 22.441], [1.26, 1.656, 20.695], [6.799, 1.229, 18.447], [4.744, 2.41, 24.398], [1.246, 2.415, 24.398], [4.778, 1.253, 20.819], [6.542, 2.264, 20.246], [9.996, 3.708, 24.026], [2.998, 10.429, 22.64], [9.826, 7.828, 20.338], [6.493, 3.705, 24.025], [10.251, 9.484, 19.377], [1.246, 7.663, 24.399], [9.999, 8.957, 24.027], [3.844, 8.236, 17.085], [2.996, 2.457, 22.44], [2.205, 9.654, 20.327], [4.746, 1.043, 22.925], [4.744, 6.291, 22.919], [8.474, 10.34, 18.614], [6.499, 7.703, 22.436], [4.593, 6.488, 20.858], [8.242, 2.41, 24.397], [3.077, 7.939, 20.326], [2.745, 1.825, 18.466], [3.235, 2.535, 20.29], [8.247, 7.66, 24.392], [1.245, 6.296, 22.923], [6.36, 7.614, 20.307], [1.242, 4.857, 24.452], [4.552, 3.832, 17.454], [10.309, 4.117, 19.294], [2.339, 5.993, 11.401], [4.745, 4.851, 24.447], [1.208, 5.506, 18.851], [1.218, 6.796, 20.677], [10.002, 2.459, 22.442], [2.997, 8.955, 24.025], [6.463, 5.943, 19.268], [5.104, 6.481, 17.183], [0.911, 10.404, 13.562], [6.974, 1.42, 15.472], [8.244, 4.852, 24.448], [8.298, 6.499, 20.823], [9.998, 10.429, 22.639], [9.928, 6.592, 18.794], [8.095, 3.619, 20.438], [6.495, 5.176, 22.633], [4.556, 5.287, 18.866], [2.934, 6.768, 18.618], [4.748, 7.658, 24.392], [2.995, 7.706, 22.439], [10.007, 7.709, 22.44], [2.675, 4.404, 19.706], [8.245, 6.291, 22.921], [4.825, 8.517, 19.348], [2.993, 5.179, 22.637], [8.246, 1.041, 22.926], [4.748, 10.1, 24.45], [8.245, 10.101, 24.451], [1.248, 10.105, 24.456], [6.169, 2.634, 16.868], [5.101, 9.529, 16.294], [5.347, 10.631, 14.726], [9.536, 3.152, 15.062], [3.888, 3.418, 13.152], [4.419, 1.978, 15.627], [8.74, 8.982, 17.136], [2.84, 2.898, 16.535], [1.384, 1.769, 15.942], [6.651, 4.098, 15.332], [8.053, 6.295, 17.117], [9.939, 1.293, 18.588], [5.112, 4.974, 12.819], [2.866, 7.352, 15.696], [7.9, 2.776, 14.152], [7.367, 3.788, 17.925], [2.353, 9.448, 17.635], [1.565, 5.977, 15.368], [2.668, 4.13, 14.701], [10.48, 7.014, 16.165], [6.691, 9.49, 13.795], [6.464, 6.046, 15.819], [9.25, 1.122, 13.412], [1.426, 10.658, 18.81], [0.536, 2.137, 14.16]]}, "run_times": ["melt and quench of 2 cells with the learned potential PET-MAD, 64 runs (168 atoms): 4,384 to 7,392 s each on 4 vCPUs (AMD EPYC).", "r²SCAN relaxation, 128 runs (168 atoms): 112 to 1,447 s each on 16 vCPUs (AMD EPYC, Intel Xeon).", "HSE06 single point, 4 runs (168 atoms): 461 to 690 s each on 16 vCPUs (AMD EPYC, Intel Xeon)."]}